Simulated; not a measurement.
{"formula": "Sc5VN6", "space_group": "C2/m", "property": "band gap", "method": {"name": "HSE06, without phonons or spin–orbit coupling", "program": "dft", "known_error": "In our tests on 44 magnetic insulators of 3d metals, HSE06 missed the measured gap, mostly an edge of absorption, by 0.7 eV on average, and was usually too wide."}, "notes": ["Whether the gap is direct is judged in the zone of the magnetic cell, which is twice as large as the crystal's primitive cell and folds its bands.", "HSE06 can open a false gap in a magnetic chalcogenide, pnictide or intermetallic compound of V, Cr, Fe, Co or Ni that is really a metal, or make a real gap far too wide: in one of our tests three times the measured one.", "The remaining notes are on the crystal's structure and ground state.", "r²SCAN can give a metal moments that are too large, or that the real one lacks, and can choose the wrong order."], "caution": "Some of these results are doubtful; see the notes after them.", "values": {"band_gap_eV": 0.13, "gap_type": "indirect", "least_direct_gap_eV": 0.26}, "structure": {"cell": {"a": 5.45, "b": 9.379, "c": 5.448, "beta": 109.95}, "sites": [["Sc", "2a", 0, 0, 0], ["Sc", "4g", 0, 0.3351, 0], ["Sc", "4h", 0, 0.1659, 0.5], ["V", "2d", 0, 0.5, 0.5], ["N", "4i", 0.2526, 0, 0.7501], ["N", "8j", 0.2425, 0.338, 0.743]], "relaxed_in": "r²SCAN", "starting_structure": "a calculated one from the Alexandria database"}, "ground_state": {"method": "r²SCAN", "program": "dft", "energy_above_hull_meV_per_atom": 36, "band_gap_eV": 0.0, "magnetic_order": "antiferromagnetic"}, "notes_on_the_results": {"notes": ["HSE06's state is the lower of two that were found with the d or f orbitals filled differently, by 5 meV per atom."]}, "run_times": {"this_property": ["HSE06 single point with band energies, 3 runs (24 atoms, 60 k-points, spin-polarised): from 3.0 min (bands at 7 k-points) to 3.7 min (bands at 12 k-points) on 16 vCPUs (AMD EPYC), summing to 9.7 min.", "PBEsol+U single point, 2 runs (24 atoms, 12 k-points, spin-polarised): 10 to 13 s each on 4 vCPUs (AMD EPYC).", "PBEsol+U search for the lowest filling of the orbitals (24 atoms, 12 k-points, spin-polarised, light settings): 1.9 min on 4 vCPUs (AMD EPYC).", "Together these used 2.7 vCPU-hours."]}}